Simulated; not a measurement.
{"material": "amorphous SiO₂/largely crystalline HfO₂ with an oxide layer of 75% Al and 25% Ba", "family": "dipole layers between amorphous silica and largely crystalline hafnia", "design": {"dopant": "Ba", "codopant": "Al", "share": 75}, "added_cations_1e14_per_cm2": {"Al": 5.44, "Ba": 1.81}, "method": "Learned potentials made this structure. NEP89 quenched the two films, and PET-MAD relaxed them, and then, with every mass set to 25 u, melted the middle of the stack at 5000 K, held it at 3200 K for 4.5 ps, cooled it to 1400 K in 9 ps and then to 100 K, and relaxed it. r²SCAN at 500 eV (PAW, Γ point, dipole correction) then relaxed it for up to 12 steps, towards 0.12 eV/Å. Atoms tagged 0 stayed where the potentials put them, and those tagged 2 moved as one body. The undoped stacks' and crystalline oxides' values were calculated beforehand in the DFT code, with the same PAW files. A threshold shift is the vacuum step of a blank, which is the same stack with a layer of HfO₂, less this stack's.", "check_against_measurements": "This method missed its check: for six elements, differences between mean shifts were 0.32 V off, where 0.25 was allowed and predicting no change gives 0.44. That supports a large change's direction, and not its size. The other quantities are unchecked. Measured with Al alone, in other stacks: +40 mV for each 10¹⁴/cm² (Suarez-Segovia et al., IEEE Electron Device Letters), and +0.12 V for 0.56 nm of its oxide (Zheng et al., IEEE Transactions on Electron Devices, 2022). No measured shift was compared for Ba.", "limits": "There is no silicon channel, gate metal or fixed charge, and the layer was put at the interface by hand. The potentials have no explicit long-range electrostatics. PET-MAD's energies favour large dipoles more than r²SCAN's do, so it probably exaggerates differences between layers. The slab's free faces can set its gap. The melt's height is fixed by an assumed volume for each oxide, which the added thickness mostly repeats.", "note": "This is one small glass. Its step scatters from glass to glass by 0.6 to 1.2 V, depending on the layer, so only the mean of many is a prediction. A state's shares are as the DFT code divides it among the atoms, and another division would give other shares.", "zero_of_the_shifts": "The blank only adds HfO₂ to HfO₂, which should shift nothing, yet its vacuum step lies 0.26 ± 0.05 V from that of the stack with no layer, for an unknown cause. So the zero of these shifts is unsure by about that much, and those from the blank were mostly more negative than the measured ones.", "threshold_shift_of_all_cells_V": {"mean": -0.43, "standard_error": 0.08, "cells": 127, "mean_from_the_stack_with_no_layer": -0.165}, "r2SCAN": {"vacuum_step_hafnia_less_silica_eV": -2.36, "slab_gap_eV": 3.646, "highest_filled_state_shares": {"O": 0.94, "Si": 0.0, "Hf": 0.01, "Ba": 0.01, "Al": 0.04}, "lowest_empty_state_shares": {"O": 0.41, "Si": 0.0, "Hf": 0.59, "Ba": 0.0, "Al": 0.0}, "threshold_shift_V": 0.899, "largest_force_left_eV_per_angstrom": 0.092, "dopants": {"Al": {"effective_coordination_number": 3.78, "oxygen_bond_angstrom": 1.769, "share_of_its_oxygens_on_Si": 0.47, "share_of_its_oxygens_on_Hf": 0.41}, "Ba": {"effective_coordination_number": 5.42, "oxygen_bond_angstrom": 2.703, "share_of_its_oxygens_on_Si": 0.5, "share_of_its_oxygens_on_Hf": 0.5}}, "Si_O_Si_bridges": 43, "oxygens_on_one_Si": 10, "O_O_bonds": 0}, "structure_from_the_learned_potentials": {"cell_angstrom": [10.5, 10.5, 29.0], "elements": "O Si O O O O O O O O O O O Si Si Si O O Si Si O O O O Si Si O Si Si O Si O Si O O O O Si O Si Si O O O Si O O O O O Si O O O O O O O Si O Si O Si O O Si Si Si Si O O O Hf O O Hf Hf O O O O O O O O O O O O Hf O O O Hf O Hf O O O O O O Hf O Hf O O Hf Hf Hf O O Hf O O O Hf Hf O O O O Hf O Hf Hf O Hf O Hf O Hf O O Hf Hf O O O Hf O O O Hf Ba Al Ba Al O O O O Al O O O Al O Al O Al O O", "tags": "0110011100010000110011011111000110010011100000101001011000011110001100111112112222211121222111121121222111221121222211221121212211222112221112121111111111111111111", "positions_angstrom": [[9.02, 7.674, 6.277], [7.737, 8.018, 12.378], [8.618, 0.429, 12.272], [6.569, 7.898, 8.887], [5.704, 0.952, 7.929], [8.282, 0.381, 14.816], [7.166, 6.548, 12.65], [2.611, 1.528, 10.235], [7.184, 9.766, 6.339], [5.627, 4.313, 5.711], [6.888, 3.154, 7.596], [1.94, 4.113, 10.932], [9.786, 10.264, 6.237], [10.114, 6.482, 6.615], [3.222, 9.884, 6.557], [6.782, 3.162, 5.968], [8.82, 8.512, 13.471], [3.552, 6.184, 16.333], [4.653, 4.762, 6.977], [9.652, 3.538, 6.252], [5.619, 6.107, 10.562], [0.886, 6.708, 10.674], [3.261, 10.345, 8.109], [5.724, 2.781, 9.972], [5.809, 5.778, 12.137], [2.019, 7.745, 10.086], [1.784, 9.37, 9.898], [2.146, 6.131, 15.393], [9.175, 4.836, 8.874], [6.327, 1.685, 5.477], [5.993, 0.391, 6.405], [7.1, 10.298, 10.122], [3.476, 7.623, 12.954], [0.166, 2.249, 6.11], [3.303, 5.57, 6.552], [0.185, 5.078, 12.653], [5.41, 5.811, 7.943], [2.508, 6.942, 6.969], [3.817, 9.032, 13.594], [6.512, 2.892, 11.37], [7.696, 8.876, 9.539], [2.224, 7.022, 8.562], [3.272, 8.268, 6.477], [9.987, 6.098, 8.207], [8.67, 9.215, 6.768], [1.891, 0.118, 5.936], [8.318, 8.119, 10.848], [4.352, 3.371, 7.813], [6.154, 1.414, 12.122], [10.084, 5.055, 5.805], [0.534, 0.724, 6.639], [9.945, 4.536, 10.239], [1.067, 7.062, 6.258], [0.466, 1.995, 11.503], [8.089, 2.833, 11.219], [8.748, 9.251, 8.389], [8.274, 3.358, 5.396], [9.363, 3.619, 7.835], [5.638, 2.512, 8.402], [2.699, 2.533, 12.94], [7.058, 0.12, 11.698], [4.613, 6.41, 12.988], [0.662, 5.156, 11.132], [4.597, 10.316, 5.837], [0.81, 0.624, 8.269], [6.348, 6.304, 9.142], [1.968, 2.538, 11.447], [9.182, 10.086, 13.707], [2.168, 0.381, 9.159], [7.698, 5.417, 9.138], [6.62, 9.261, 12.467], [3.088, 7.658, 11.343], [0.065, 7.55, 18.006], [6.739, 5.523, 16.238], [8.86, 6.359, 17.888], [1.906, 0.646, 23.172], [1.902, 10.091, 19.441], [8.763, 3.778, 17.94], [3.655, 7.044, 23.603], [3.654, 9.851, 23.544], [7.153, 9.853, 23.552], [7.156, 1.795, 23.602], [3.655, 4.602, 23.549], [5.487, 1.199, 17.735], [7.168, 8.71, 19.899], [3.374, 6.036, 19.414], [8.895, 4.649, 21.596], [0.374, 6.018, 19.316], [8.904, 7.37, 21.788], [8.904, 0.648, 23.174], [5.404, 9.897, 21.59], [0.188, 0.724, 19.675], [1.749, 4.547, 14.912], [5.406, 10.209, 19.415], [0.158, 8.698, 19.852], [1.905, 5.896, 23.176], [5.424, 6.39, 18.143], [9.475, 4.976, 15.382], [8.894, 9.897, 21.59], [5.038, 3.827, 17.701], [7.153, 4.604, 23.557], [5.404, 4.648, 21.595], [5.406, 0.647, 23.176], [0.019, 2.07, 16.164], [5.344, 4.854, 19.487], [3.707, 8.733, 19.91], [3.655, 1.792, 23.602], [0.156, 3.233, 22.076], [0.232, 2.153, 18.092], [1.912, 4.667, 19.539], [1.903, 4.644, 21.594], [7.208, 5.997, 19.76], [3.657, 8.482, 22.073], [1.906, 2.118, 21.784], [5.405, 7.369, 21.79], [1.902, 9.893, 21.589], [3.778, 7.583, 18.194], [9.0, 5.002, 19.482], [0.153, 9.852, 23.542], [0.156, 7.044, 23.602], [3.696, 3.49, 19.93], [1.86, 0.897, 17.836], [0.156, 8.481, 22.072], [3.671, 0.762, 19.494], [7.155, 3.238, 22.079], [8.93, 10.149, 19.454], [7.156, 7.046, 23.604], [3.656, 3.233, 22.076], [0.093, 3.513, 19.911], [7.209, 2.233, 18.206], [0.157, 1.793, 23.601], [8.904, 5.898, 23.179], [5.407, 2.12, 21.79], [3.3, 1.978, 15.835], [7.171, 7.444, 18.31], [5.406, 5.897, 23.18], [8.905, 2.121, 21.788], [0.154, 4.602, 23.547], [7.127, 0.748, 19.688], [3.573, 2.178, 17.887], [6.968, 3.468, 19.838], [1.905, 7.367, 21.786], [1.912, 3.492, 17.944], [7.155, 8.487, 22.076], [2.099, 10.065, 15.187], [5.065, 5.006, 16.234], [5.671, 1.33, 14.82], [3.041, 3.273, 14.555], [9.529, 2.787, 13.776], [7.599, 2.743, 16.042], [1.98, 8.644, 17.922], [1.019, 6.793, 16.364], [9.047, 1.931, 15.286], [8.913, 8.827, 17.887], [5.984, 4.147, 12.248], [0.192, 10.398, 13.854], [9.413, 2.164, 12.123], [4.582, 4.019, 14.878], [10.455, 4.337, 14.175], [5.414, 8.849, 17.879], [8.158, 4.54, 16.321], [8.87, 1.14, 18.011], [2.323, 6.982, 14.017]]}, "structure_after_r2SCAN": {"cell_angstrom": [10.5, 10.5, 29.0], "elements": "O Si O O O O O O O O O O O Si Si Si O O Si Si O O O O Si Si O Si Si O Si O Si O O O O Si O Si Si O O O Si O O O O O Si O O O O O O O Si O Si O Si O O Si Si Si Si O O O Hf O O Hf Hf O O O O O O O O O O O O Hf O O O Hf O Hf O O O O O O Hf O Hf O O Hf Hf Hf O O Hf O O O Hf Hf O O O O Hf O Hf Hf O Hf O Hf O Hf O O Hf Hf O O O Hf O O O Hf Ba Al Ba Al O O O O Al O O O Al O Al O Al O O", "tags": "0110011100010000110011011111000110010011100000101001011000011110001100111112112222211121222111121121222111221121222211221121212211222112221112121111111111111111111", "positions_angstrom": [[9.02, 7.674, 6.277], [7.775, 7.935, 12.301], [8.669, 0.303, 12.01], [6.569, 7.898, 8.887], [5.704, 0.952, 7.929], [8.291, 0.195, 14.525], [7.201, 6.484, 12.613], [2.697, 1.568, 10.118], [7.184, 9.766, 6.339], [5.627, 4.313, 5.711], [6.888, 3.154, 7.596], [1.938, 4.141, 10.87], [9.786, 10.264, 6.237], [10.114, 6.482, 6.615], [3.222, 9.884, 6.557], [6.782, 3.162, 5.968], [8.913, 8.394, 13.338], [3.381, 5.911, 16.077], [4.653, 4.762, 6.977], [9.652, 3.538, 6.252], [5.618, 6.082, 10.553], [0.911, 6.734, 10.688], [3.261, 10.345, 8.109], [5.636, 2.731, 9.983], [5.854, 5.696, 12.101], [2.039, 7.754, 10.067], [1.803, 9.383, 9.921], [2.032, 5.862, 15.085], [9.175, 4.836, 8.874], [6.327, 1.685, 5.477], [5.993, 0.391, 6.405], [6.993, 10.244, 10.054], [3.512, 7.492, 12.88], [0.166, 2.249, 6.11], [3.303, 5.57, 6.552], [0.157, 5.085, 12.61], [5.41, 5.811, 7.943], [2.508, 6.942, 6.969], [3.896, 8.852, 13.646], [6.505, 2.805, 11.33], [7.684, 8.867, 9.502], [2.224, 7.022, 8.562], [3.272, 8.268, 6.477], [9.987, 6.098, 8.207], [8.67, 9.215, 6.768], [1.891, 0.118, 5.936], [8.326, 8.088, 10.782], [4.352, 3.371, 7.813], [6.189, 1.339, 12.13], [10.084, 5.055, 5.805], [0.534, 0.724, 6.639], [9.93, 4.547, 10.243], [1.067, 7.062, 6.258], [0.468, 1.972, 11.192], [8.049, 2.694, 10.992], [8.748, 9.251, 8.389], [8.274, 3.358, 5.396], [9.363, 3.619, 7.835], [5.638, 2.512, 8.402], [2.666, 2.386, 12.73], [7.06, 0.062, 11.612], [4.656, 6.313, 12.961], [0.664, 5.176, 11.103], [4.597, 10.316, 5.837], [0.81, 0.624, 8.269], [6.348, 6.304, 9.142], [1.964, 2.534, 11.269], [9.261, 9.986, 13.428], [2.168, 0.381, 9.159], [7.698, 5.417, 9.138], [6.662, 9.204, 12.439], [3.166, 7.654, 11.283], [-0.132, 7.17, 17.631], [6.633, 5.355, 16.067], [8.717, 5.942, 17.534], [1.692, 0.174, 22.791], [1.714, 9.693, 19.091], [8.562, 3.391, 17.666], [3.441, 6.573, 23.222], [3.441, 9.38, 23.163], [6.94, 9.382, 23.171], [6.943, 1.323, 23.221], [3.442, 4.13, 23.168], [5.306, 0.763, 17.382], [6.941, 8.25, 19.486], [3.178, 5.622, 19.085], [8.682, 4.177, 21.215], [0.226, 5.616, 18.926], [8.69, 6.898, 21.407], [8.691, 0.176, 22.793], [5.19, 9.425, 21.209], [-0.014, 0.287, 19.315], [1.676, 4.277, 14.668], [5.231, 9.76, 19.033], [-0.069, 8.26, 19.482], [1.692, 5.425, 22.795], [5.181, 5.986, 17.838], [9.345, 4.568, 15.19], [8.68, 9.426, 21.209], [4.928, 3.444, 17.371], [6.939, 4.132, 23.176], [5.19, 4.176, 21.214], [5.193, 0.175, 22.795], [-0.15, 1.767, 15.853], [5.157, 4.436, 19.154], [3.509, 8.314, 19.56], [3.441, 1.321, 23.221], [-0.058, 2.761, 21.695], [0.046, 1.762, 17.764], [1.737, 4.263, 19.171], [1.689, 4.172, 21.213], [7.029, 5.54, 19.34], [3.443, 8.01, 21.692], [1.692, 1.646, 21.403], [5.192, 6.898, 21.41], [1.689, 9.421, 21.208], [3.56, 7.191, 17.849], [8.871, 4.625, 19.153], [-0.061, 9.38, 23.161], [-0.058, 6.573, 23.221], [3.499, 3.044, 19.549], [1.689, 0.528, 17.498], [-0.058, 8.01, 21.691], [3.493, 0.329, 19.139], [6.942, 2.766, 21.698], [8.712, 9.716, 19.063], [6.943, 6.574, 23.223], [3.442, 2.762, 21.695], [-0.087, 3.098, 19.547], [7.008, 1.84, 17.844], [-0.057, 1.321, 23.22], [8.69, 5.427, 22.798], [5.194, 1.648, 21.409], [3.248, 1.643, 15.526], [6.975, 6.952, 17.849], [5.192, 5.426, 22.799], [8.692, 1.65, 21.407], [-0.06, 4.131, 23.166], [6.932, 0.308, 19.319], [3.42, 1.797, 17.567], [6.719, 2.996, 19.505], [1.691, 6.895, 21.405], [1.744, 3.105, 17.578], [6.941, 8.015, 21.695], [1.877, 9.794, 15.064], [4.944, 4.76, 16.021], [5.494, 0.246, 14.639], [3.033, 3.008, 14.332], [9.49, 2.606, 13.47], [7.396, 2.49, 15.739], [1.775, 8.276, 17.578], [0.831, 6.482, 15.983], [8.875, 1.815, 14.964], [8.711, 8.424, 17.473], [6.082, 4.089, 12.209], [0.271, 10.305, 13.462], [9.418, 2.038, 11.814], [4.465, 3.887, 14.634], [10.402, 4.107, 13.978], [5.177, 8.444, 17.448], [7.99, 4.25, 16.1], [8.68, 0.752, 17.664], [2.284, 6.819, 13.795]]}, "run_times": ["melt and quench of 2 cells with the learned potential PET-MAD, 64 runs (163 atoms): 2,420 to 5,878 s each on 4 vCPUs (AMD EPYC, Intel Xeon).", "r²SCAN relaxation, 127 runs (163 atoms): 106 to 1,000 s each on 16 vCPUs (AMD EPYC, Intel Xeon).", "HSE06 single point, 4 runs (163 atoms): 404 to 1,352 s each on 16 vCPUs (AMD EPYC, Intel Xeon)."]}